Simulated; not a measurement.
{"formula": "La3Te4", "space_group": "I-43d", "property": "the elastic constants, and the bulk, shear and Young's moduli, in HSE06+D3", "method": {"name": "small strains in HSE06, starting from the crystal as relaxed in HSE06+D3", "program": "dft", "run_in": "HSE06+D3", "as_run": ["The DFT code strained the relaxed crystal in HSE06+D3. Its stresses are corrected for a coarse k-mesh by runs of r²SCAN+rVV10. r²SCAN has next to no gap there, so that correction is rough."], "in_general": "The crystal is relaxed in HSE06, with D3 dispersion if its ground state is in HSE06+D3 or has layers, chains or molecules, and strained slightly along each independent direction, in its magnetic order. Each cell's atoms are relaxed on a coarse k-mesh, and r²SCAN's change of stress on a fine one corrects for that, except in magnetic, correlated or nearly gapless insulators. The moduli are Hill's means at 0 K. The DFT code relaxes the crystal and each strained cell's atoms, and gives the stresses. Our own scripts combine them and fit the constants."}, "caution": "Some of these results are doubtful; see the notes after them.", "structure": {"cell": {"a": 9.447}, "sites": [["La", "12a", 0.375, 0, 0.25], ["Te", "16c", 0.0772, 0.0772, 0.0772]], "relaxed_in": "HSE06+D3", "starting_structure": "a measured one from the Crystallography Open Database"}, "values": {"bulk_modulus_in_HSE06+D3_in_GPa": 65, "shear_modulus_in_HSE06+D3_in_GPa": 32, "Young's_modulus_in_HSE06+D3_in_GPa": 82}, "notes_on_the_results": {"notes": ["The DFT code strained the relaxed crystal in HSE06+D3. Its stresses are corrected for a coarse k-mesh by runs of r²SCAN+rVV10. r²SCAN has next to no gap there, so that correction is rough.", "Elastic constants in GPa (atoms relaxed under strains of about 2%): C₁₁ = 114, C₁₂ = 41.0, C₄₄ = 29.1.", "A polycrystal, by Hill's mean: bulk modulus 65.5 GPa, shear modulus 31.9 GPa, Young's modulus 82.4 GPa, Poisson's ratio 0.29.", "With 27 k-points on the coarse mesh in place of 8, the bulk and shear moduli are 65.6 and 31.5 GPa, and single strains' stiffnesses move by up to 3%.", "Held at the hybrid's lattice and not its own, and with its atoms relaxed, r²SCAN+rVV10 gives a bulk modulus of 75.4 GPa and a shear modulus of 34.8 GPa."], "on_the_method": {"caveats": ["With 27 k-points on the coarse mesh in place of 8, the bulk and shear moduli are 65.6 and 31.5 GPa, and single strains' stiffnesses move by up to 3%."]}}, "run_times": {"this_calculation": ["r²SCAN+rVV10 relaxation in a fixed cell for the elastic constants, 3 runs (14 atoms, 7×7×7 k-mesh): from 34 s (3 steps) to 4.4 min (6 steps) on 16 vCPUs, summing to 8.6 min.", "HSE06+D3 relaxation in a fixed cell for the elastic constants, 2 runs (14 atoms, 2×2×2 k-mesh): 1.9 min (4 steps) and 3.1 min (5 steps) on 16 vCPUs.", "r²SCAN+rVV10 single point for the elastic constants, 4 runs (14 atoms): from 15 s (2×2×2 k-mesh) to 36 s (3×3×3 k-mesh) on 4 vCPUs, summing to 1.7 min.", "r²SCAN+rVV10 single point for the elastic constants, 2 runs (14 atoms, 7×7×7 k-mesh): 25 to 53 s each on 16 vCPUs.", "HSE06+D3 single point for the elastic constants, 2 runs (14 atoms, 3×3×3 k-mesh): 2.2 to 4.6 min each on 16 vCPUs.", "Together these used 5.9 vCPU-hours."]}}